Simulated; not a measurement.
{"formula": "BaEu2ZnO5", "space_group": "Pnma", "property": "the electronic and static permittivities, Born charges and optical vibrations at Γ", "method": {"name": "the dielectric response, starting from the crystal as relaxed in r²SCAN+rVV10", "program": "our DFT code", "run_in": "PBEsol+U", "as_run": ["In r²SCAN+rVV10 the gap is under 0.3 eV, so the crystal was relaxed again in PBEsol+U, with a U of 8.8 eV on Eu. Its cell is then 0.6% smaller, and its gap on the k-mesh is 2.41 eV."], "in_general": "Perturbation theory gives the electronic permittivity and, except in most magnets, the Born charges. Where it can't take the ground state's functional, another stands in. Harmonic vibrations give the ions' part. Against measurements, r²SCAN's electronic permittivity was typically 5% off (HSE06's 2%), at worst 31% high or 66% low, and the top frequency 3%. Across 120 crystals, r²SCAN's static permittivity was typically 4% off below 20, and 21% above. Our DFT code gives the electrons' response and force constants. A repeat uses VASP. Our own scripts take slopes where runs give only forces or Berry phases, impose symmetry and sum rules, find the modes, and apply Gonze and Lee's formulas.", "caveats": ["In our tests on other crystals, without a U, PBEsol's electronic permittivity was typically 10% above measurement, and more at narrow gaps."]}, "notes": ["Our DFT code calculated the response to a field and the vibrations at Γ by perturbation theory in PBEsol+U, for the relaxed crystal, in its magnetic order."], "values": {"electronic_permittivity": 4.81, "static_permittivity": 23.8, "refractive_index": 2.192, "birefringence": 0.035, "lowest_optical_vibration_at_Γ_in_cm⁻¹": 48, "highest_vibration_at_Γ_without_the_longitudinal_shift_in_cm⁻¹": 578, "highest_vibration_at_Γ_with_the_longitudinal_shift_in_cm⁻¹": 582}, "structure": {"cell": {"a": 12.478, "b": 5.759, "c": 7.16}, "sites": [["Ba", "4c", 0.0994, 0.25, 0.0733], ["Eu", "4c", 0.2089, 0.25, 0.6178], ["Eu", "4c", 0.4262, 0.25, 0.8956], ["Zn", "4c", 0.3501, 0.25, 0.3056], ["O", "4c", 0.4015, 0.25, 0.5661], ["O", "8d", 0.065, 0.5053, 0.6703], ["O", "8d", 0.2252, 0.004, 0.354]], "relaxed_in": "r²SCAN+rVV10", "starting_structure": "a measured one from the Crystallography Open Database"}, "notes_on_the_results": {"notes": ["In r²SCAN+rVV10 the gap is under 0.3 eV, so the crystal was relaxed again in PBEsol+U, with a U of 8.8 eV on Eu. Its cell is then 0.6% smaller, and its gap on the k-mesh is 2.41 eV. In our tests on other crystals, without a U, PBEsol's electronic permittivity was typically 10% above measurement, and more at narrow gaps.", "Electronic permittivity ε∞, with the ions held: 4.89 along a, 4.80 along b and 4.73 along c, with a mean of 4.81. Well below the gap and above the vibrations, the mean gives a refractive index of 2.192, and the birefringence is 0.035.", "Born charges in e, as means over directions, with their range over an element's sites: Ba +2.83, Eu +3.85 to +3.92, Zn +2.11, O −2.58 to −2.50.", "Static permittivity, with the ions free and the cell held: 22.0 along a, 27.9 along b and 21.6 along c, with a mean of 23.8. Of the 19.0 that the ions add to the mean, 2.33 comes from the vibration at 287 cm⁻¹ (kinetic energy 80% O and 11% Zn), 2.13 from that at 195 cm⁻¹ (86% O) and 1.93 from that at 69 cm⁻¹ (72% O and 21% Ba). The lowest vibration that adds 0.1 or more is at 64 cm⁻¹ (77% Ba and 19% Eu), and adds 0.50. The polar vibrations' mean frequency, weighted by what each adds and taken over inverse squares, is 120 cm⁻¹.", "Optical vibrations at Γ, without the longitudinal shift, run from 48 to 578 cm⁻¹, and number 105. The lowest one's kinetic energy is 45% Eu, 26% Ba and 25% O, and the highest one's 99% O. With the field that a long polar wave brings, the highest frequency in any direction is 582 cm⁻¹."]}, "run_times": {"this_calculation": ["Our DFT code, PBEsol+U single point, 2 runs (36 atoms, 16 k-points, spin-polarised): 39 to 51 s each on 4 vCPUs (AMD EPYC).", "Our DFT code, PBEsol+U single point (36 atoms, 80 k-points, spin-polarised): 86 s on 16 vCPUs (Intel Xeon).", "Our DFT code, PBEsol+U search for the lowest filling of the orbitals (36 atoms, 6 k-points, spin-polarised, light settings): 4.9 min on 4 vCPUs (AMD EPYC).", "Our DFT code, PBEsol+U relaxation (36 atoms, 16 k-points, spin-polarised, 5 steps): 27 s on 16 vCPUs (AMD EPYC).", "Our DFT code, PBEsol+U single point with band energies, 5 runs (36 atoms, 80 k-points, spin-polarised): from 32 s (bands at 6 k-points) to 71 s (bands at 58 k-points) on 16 vCPUs (AMD EPYC), summing to 4.0 min.", "Our DFT code, PBEsol+U DFPT Γ-point phonons, permittivity and Born charges with their ground state (36 atoms, 36 k-points, 144-point k-mesh for the field's response in a reduced basis, spin-polarised): 46 min on 32 vCPUs (AMD EPYC).", "Together these used 26 vCPU-hours."]}}